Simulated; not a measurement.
{"formula": "Mo2Co3Si", "space_group": "P6_3/mmc", "property": "plasma frequency and Fermi velocity", "method": {"name": "r²SCAN", "program": "The DFT code and BoltzTraP2 26.3.1", "known_error": "In our tests on 28 metals, its plasma frequencies missed the measured ones by 13% in the median and were mostly too high, most of all in the magnets Fe and FeSn, at 1.7 and 2.6 times the measured."}, "notes": ["BoltzTraP2 interpolated the bands from 1146 irreducible k-points. The sums over the Fermi surface are at 300 K, without spin–orbit coupling, averaged over magnetic domains. The plasma frequency is Drude's, unscreened. All electrons are taken to have one mean free path λ, which isn't calculated. Correlations that make electrons heavier are left out.", "These are the figures of the magnetic order that is given, and can change much with that order.", "The remaining notes are on the crystal's structure and ground state.", "r²SCAN puts the magnetic metals Cr, Fe and Co too low in energy beside many of their compounds, so one that has been made can seem unstable, most of all where that element is among its competing phases."], "caution": "The crystal's structure or ground state is in some doubt; see the notes after the results.", "structure": {"cell": {"a": 4.729, "c": 7.378}, "sites": [["Mo", "4f", "1/3", "2/3", 0.0656], ["Co", "6h", 0.829, 0.658, 0.25], ["Si", "2a", 0, 0, 0]], "relaxed_in": "r²SCAN", "starting_structure": "a calculated one from the Materials Project"}, "values": {"plasma_frequency_eV": 2.77, "rms_fermi_velocity_1e5_m_per_s": 1.87, "resistivity_times_mean_free_path_1e-16_ohm_m2": 13.2, "lowest_plasma_frequency_eV": 2.58, "highest_plasma_frequency_eV": 3.11, "resistivity_times_mean_free_path_along_best_axis_1e-16_ohm_m2": 11.2, "resistivity_times_mean_free_path_along_worst_axis_1e-16_ohm_m2": 14.5, "spin_polarisation_of_current_percent": 2}, "ground_state": {"method": "r²SCAN", "program": "dft", "energy_above_hull_meV_per_atom": 34, "magnetic_order": "ferrimagnetic", "kind_of_order_is_decided_in_this_method": false}, "notes_on_the_results": {"notes": ["The plasma frequency is 2.58 eV in the ab plane and 3.11 along c, with a root mean square of 2.77.", "The resistivity times λ is 14.5 × 10⁻¹⁶ Ω m² in the ab plane and 11.2 along c, with a harmonic mean of 13.2.", "The mean plasma frequency is 1.97 eV for the majority spin and 1.94 eV for the minority spin, which add in squares. In these sums the two spins have 0.40 and 0.60 states per eV and atom, with root-mean-square velocities of 2.11 and 1.69 × 10⁵ m/s. With one relaxation time, the current's spin polarisation is 2%, in favour of the majority spin.", "The remaining notes are on the crystal's structure and ground state.", "The magnetic order is undecided, since the lowest states are too close to rank with confidence. DFT often gives a metal weak moments that the real one lacks, so this one's may not be real.", "In its magnetic order, a distortion strains the crystal by up to 0.5%, which is averaged out in the structure that is given."]}, "run_times": {"this_property": ["r²SCAN single point with band energies, 7 runs (12 atoms, 847 k-points, spin-polarised): from 54 s (bands at 168 k-points) to 86 s (bands at 320 k-points) on 16 vCPUs (AMD EPYC), summing to 7.4 min.", "BoltzTraP2, band interpolation and Boltzmann transport, 3 runs (12 atoms, 20 bands): from 7 s (168 irreducible k-points) to 13 s (1,146 irreducible k-points) on 4 vCPUs (AMD EPYC), summing to 30 s.", "Together these used 2.0 vCPU-hours."]}}